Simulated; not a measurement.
{"formula": "HfFe5", "space_group": "F-43m", "property": "magnetic moments under pressure", "method": {"name": "r²SCAN, from cells of slightly less and more volume with the shape and atoms relaxed, at 0 K", "program": "dft", "known_error": "In our tests of r²SCAN on three strongly magnetic metals, the net moment's fall with pressure was within 12% of the measured one in two of them, but three times too small in YFe₂, and in 29 crystals whose d ln m/d ln V was 1 or more, another meta-GGA found no magnetic order in half, and typically differed by a factor of two in the rest."}, "notes": ["The values leave out spin–orbit coupling.", "The remaining notes are on the crystal's structure and ground state.", "r²SCAN can give a metal moments that are too large, or that the real one lacks, and can choose the wrong order."], "values": {"log_moment_slope_with_log_volume": 0.72, "hydrostatic_bulk_modulus_GPa": 168}, "structure": {"cell": {"a": 6.84}, "sites": [["Hf", "4a", 0, 0, 0], ["Fe", "4c", 0.25, 0.25, 0.25], ["Fe", "16e", 0.6246, 0.6246, 0.6246]], "relaxed_in": "r²SCAN", "starting_structure": "a calculated one from the Open Quantum Materials Database"}, "ground_state": {"method": "r²SCAN", "program": "dft", "energy_above_hull_meV_per_atom": 0, "magnetic_order": "ferrimagnetic"}, "notes_on_the_results": {"notes": ["With 2% less and more volume (steps of 0.02 in ln V), and the shape and atoms relaxed, in the same magnetic order, the pressure changes by +3.54 and −3.18 GPa, which is a bulk modulus of 168 GPa.", "The integral of the spin density's size, which is 2.53 μB per atom, changes by −1.41% when squeezed and by +1.46% when stretched, so d ln m/d ln V is 0.72. The net moment changes by −0.057 and +0.074 μB per formula unit."]}, "run_times": {"this_property": ["r²SCAN relaxation in a fixed cell, 3 runs (6 atoms, 10×10×10 k-mesh, spin-polarised): from 9 s (1 step) to 13 s (3 steps) on 16 vCPUs (AMD EPYC), summing to 33 s."]}}